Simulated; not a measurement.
{"formula": "ScSbSe", "space_group": "P4/nmm", "property": "dilute substitutional solute", "of": {"solute": "Ge"}, "method": {"name": "r²SCAN supercell, relaxed in a fixed cell and corrected for its strain", "program": "dft", "known_error": "In pure non-magnetic metals, plain r²SCAN missed 22 measured heats of solution by 0.13 eV on average and up to 0.5, 32 changes of volume by 0.6 Å³ and up to 3.8, with transition metals' the worst, and 18 bindings with a vacancy by 0.07 eV and up to 0.2, and all three heats at saturation were 0.3 to 0.7 eV too high; no compound was checked."}, "notes": ["One atom of Ge took the place of one of Se or Sb or Sc in a supercell of 48 atoms that repeats every 10.9 Å, and the atoms were relaxed in the fixed cell. Each of three unlike sites was calculated.", "The values leave out spin–orbit coupling."], "structure": {"origin_choice": 2, "cell": {"a": 3.855, "c": 9.831}, "sites": [["Sc", "2c", 0.25, 0.25, 0.1325], ["Sb", "2c", 0.25, 0.25, 0.4415], ["Se", "2c", 0.25, 0.25, 0.8557]], "relaxed_in": "r²SCAN", "starting_structure": "a calculated one from the Alexandria database"}, "values": {"replaces": "Se", "heat_of_solution_from_its_element_eV": 0.25, "chemical_potential_of_the_replaced_atom_for_that_heat_from_its_element_eV": -1.79, "heat_of_solution_at_saturation_eV": 0.25, "change_of_volume_Å3_per_solute_atom": 0.7}, "ground_state": {"method": "r²SCAN", "program": "dft", "energy_above_hull_meV_per_atom": 103, "magnetic_order": "none"}, "notes_on_the_results": {"notes": ["Its heat of solution on Se is 0.25 eV, counted from Ge (space group Fd-3m). By these energies the host lies above a mixture of other phases, and so can't grow in equilibrium. The conditions that those would set stand in for its growth, with a chemical potential, counted from the element at 0 K, of −1.79 eV for Se. The heat would be 0.32 eV on Sb and 1.39 eV on Sc. None of the compounds of Ge that were calculated would form first in that growth, so the heat at saturation is the same. The higher the heat at saturation, the less dissolves. The host lies 103 meV per atom above its competing phases of other formulas, and is taken as level with them for the chemical potentials, which is a convention: setting them by the host and some of those phases could move a heat by many times that much.", "With the Ge on Se, relaxing moves the nearest atoms: 5 Sc by 0.07 Å inwards. The Ge ends 0.08 Å off the site, and as nearest neighbours has 5 Sc at 2.67 to 2.73 Å. By the cell's stress and the host's bulk modulus, each atom of Ge would swell the crystal by 0.7 Å³, or 3% of a mean atom's volume. This state has no moments, and no run started with one on the solute.", "On Sb the Ge would change the volume by −8.3 Å³, and has 4 Sb at 2.86 Å and 1 Sc at 2.90 Å. On Sc it would change the volume by +7.0 Å³, ends 0.53 Å off the site, and has 1 Sb at 2.76 Å and 5 Se at 2.77 to 3.21 Å.", "No site between the atoms was calculated. Each cell was relaxed again after the Ge had been pushed 0.3 Å off its place, so that no symmetry could hold it. That gained no more than 0.02 eV. A lower form may still have been missed. Zero-point motion and the entropy of vibrations are left out."]}, "run_times": {"this_property": ["Choice of a supercell: 2 s on 16 vCPUs (AMD EPYC).", "r²SCAN single point, 3 runs (6 atoms, 1,176 k-points): 16 s each on 4 vCPUs (Intel Xeon), summing to 48 s.", "r²SCAN single point, 6 runs (48 atoms): from 17 s (16 k-points, spin-polarised) to 85 s (147 k-points) on 16 vCPUs, summing to 4.7 min.", "r²SCAN relaxation in a fixed cell, 9 runs (48 atoms, 16 k-points): from 13 s to 77 s (both of those: 5 steps) on 16 vCPUs, summing to 5.7 min.", "Together these used 2.8 vCPU-hours.", "Its runs, timed or not, include those on the perfect crystal, but not any shared ones behind its elements' energies and its competing phases."]}}